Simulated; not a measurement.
{"series": "Core levels after adsorption of Ta(NMe2)5 on Si(100)", "what_changes": "how the surface is ended", "about": "These values are gathered from the members' own records, and the series may have further members that aren't given here. A pair of members is compared in the methods that have both. The methods disagree on it if two put it in opposite orders, each by more than any stated margin, and it's otherwise too close to tell if one is within that margin. Signs are counted likewise. A percentage is null where the mean size is within the margin. Agreement between methods doesn't show that they're right.", "quantities": [{"quantity": "Ta 4f7/2 binding energy from the clean face's vacuum level, in eV", "methods_and_checks": ["Plane-wave PAW DFT in VASP 6.6.1, as the difference of total energies with and without a core hole, corrected on a surface for the hole's periodic images. Each functional takes the same structure, which r²SCAN+rVV10 in our DFT code relaxed, mostly from a learned potential's proposal. Each element's binding energies are tied to one measured line, so the functionals' agreement on their size shows little, and it's their changes between members that test them. The runs have a frozen core, and on our test molecules r²SCAN's 2p shifts of Al, Si, P and S were on average 6 to 7% larger than all-electron PySCF's, by up to 0.6 eV, and some metals' were off by as large a share or more. A small shift whose initial- and final-state parts nearly cancel can be off by a larger one. A member with unlike atoms of an element gives the sort that its note names. Unless the quantity names an element, that atom can be of another element from one member to the next, as the one that binds comes first. Outside metals each face has its own zero, its vacuum level, so a change of binding energy between faces includes that of their potentials, and spectra wouldn't show it as it stands. Members can differ in their site and coverage, and their own records have the known errors."], "members": [{"member": "bare Si(100), with buckled dimers (p(2×2))", "note": "4f7/2 of Ta in Ta(NMe2)5, bonded to 5 N; its own record has a doubt; its sort is unchecked against measurements. Its energy was slow to settle, probably as electrons drifted into a level that the hole pulls down, so every functional's value may include some or all of that transfer.", "r²SCAN": 30.8, "HSE06": 30.9, "PBEsol": 30.24}, {"member": "Si(100)-(2×1), with one F on each dimer atom", "note": "4f7/2 of Ta in Ta(NMe2)5, bonded to 5 N, and to F of the surface; its sort is unchecked against measurements", "r²SCAN": 30.83, "HSE06": 30.81, "PBEsol": 30.28}, {"member": "Si(100)-(2×1), with one H on each dimer atom", "note": "4f7/2 of Ta in Ta(NMe2)5 (which has no bond to the surface), bonded to 5 N; its sort is unchecked against measurements", "r²SCAN": 28.69, "HSE06": 28.62, "PBEsol": 28.18}, {"member": "Si(100)-(2×1), with one OH and one H on each dimer, and every OH on the same side of the row", "note": "4f7/2 of Ta in Ta(NMe2)5, bonded to 5 N, and to O of the surface; its sort is unchecked against measurements", "r²SCAN": 28.96, "HSE06": 28.92, "PBEsol": 28.44}], "agreement": {"margin": 0.1, "all methods": {"on_each_member's_sign": {"agree": 4, "disagree": 0}, "on_each_pair's_order": {"agree": 5, "disagree": 0, "too_close_to_tell": 1}}, "HSE06 against r²SCAN": {"on_each_member's_sign": {"agree": 4, "disagree": 0}, "on_each_pair's_order": {"agree": 5, "disagree": 0, "too_close_to_tell": 1}, "mean_difference": -0.0075, "mean_absolute_difference_as_percent_of_the_mean_size": 0.2, "mean_absolute_difference_in_changes_between_members_as_percent_of_their_mean_size": 6.4}, "PBEsol against r²SCAN": {"on_each_member's_sign": {"agree": 4, "disagree": 0}, "on_each_pair's_order": {"agree": 5, "disagree": 0, "too_close_to_tell": 1}, "mean_difference": -0.535, "mean_absolute_difference_as_percent_of_the_mean_size": 1.8, "mean_absolute_difference_in_changes_between_members_as_percent_of_their_mean_size": 2.2}}}, {"quantity": "shift from free Ta(NMe2)5's Ta bonded to 5 N, in eV", "methods_and_checks": ["Plane-wave PAW DFT in VASP 6.6.1, as the difference of total energies with and without a core hole, corrected on a surface for the hole's periodic images. Each functional takes the same structure, which r²SCAN+rVV10 in our DFT code relaxed, mostly from a learned potential's proposal. Each element's binding energies are tied to one measured line, so the functionals' agreement on their size shows little, and it's their changes between members that test them. The runs have a frozen core, and on our test molecules r²SCAN's 2p shifts of Al, Si, P and S were on average 6 to 7% larger than all-electron PySCF's, by up to 0.6 eV, and some metals' were off by as large a share or more. A small shift whose initial- and final-state parts nearly cancel can be off by a larger one. A member with unlike atoms of an element gives the sort that its note names. Unless the quantity names an element, that atom can be of another element from one member to the next, as the one that binds comes first. Outside metals each face has its own zero, its vacuum level, so a change of binding energy between faces includes that of their potentials, and spectra wouldn't show it as it stands. Members can differ in their site and coverage, and their own records have the known errors."], "members": [{"member": "bare Si(100), with buckled dimers (p(2×2))", "note": "4f7/2 of Ta in Ta(NMe2)5, bonded to 5 N; counted from free Ta(NMe2)5's Ta bonded to 5 N; its own record has a doubt; its sort is unchecked against measurements. Its energy was slow to settle, probably as electrons drifted into a level that the hole pulls down, so every functional's value may include some or all of that transfer.", "r²SCAN": 1.43, "HSE06": 1.56, "PBEsol": 1.34}, {"member": "Si(100)-(2×1), with one F on each dimer atom", "note": "4f7/2 of Ta in Ta(NMe2)5, bonded to 5 N, and to F of the surface; counted from free Ta(NMe2)5's Ta bonded to 5 N; its sort is unchecked against measurements", "r²SCAN": 1.45, "HSE06": 1.47, "PBEsol": 1.38}, {"member": "Si(100)-(2×1), with one H on each dimer atom", "note": "4f7/2 of Ta in Ta(NMe2)5 (which has no bond to the surface), bonded to 5 N; counted from free Ta(NMe2)5's Ta bonded to 5 N; its sort is unchecked against measurements", "r²SCAN": -0.68, "HSE06": -0.72, "PBEsol": -0.71}, {"member": "Si(100)-(2×1), with one OH and one H on each dimer, and every OH on the same side of the row", "note": "4f7/2 of Ta in Ta(NMe2)5, bonded to 5 N, and to O of the surface; counted from free Ta(NMe2)5's Ta bonded to 5 N; its sort is unchecked against measurements", "r²SCAN": -0.42, "HSE06": -0.42, "PBEsol": -0.46}], "agreement": {"margin": 0.1, "all methods": {"on_each_member's_sign": {"agree": 4, "disagree": 0}, "on_each_pair's_order": {"agree": 5, "disagree": 0, "too_close_to_tell": 1}}, "HSE06 against r²SCAN": {"on_each_member's_sign": {"agree": 4, "disagree": 0}, "on_each_pair's_order": {"agree": 5, "disagree": 0, "too_close_to_tell": 1}, "mean_difference": 0.0275, "mean_absolute_difference_as_percent_of_the_mean_size": 4.8, "mean_absolute_difference_in_changes_between_members_as_percent_of_their_mean_size": 6.4}, "PBEsol against r²SCAN": {"on_each_member's_sign": {"agree": 4, "disagree": 0}, "on_each_pair's_order": {"agree": 5, "disagree": 0, "too_close_to_tell": 1}, "mean_difference": -0.0575, "mean_absolute_difference_as_percent_of_the_mean_size": 5.8, "mean_absolute_difference_in_changes_between_members_as_percent_of_their_mean_size": 2.5}}}, {"quantity": "N 1s binding energy from the clean face's vacuum level, in eV", "methods_and_checks": ["Plane-wave PAW DFT in VASP 6.6.1, as the difference of total energies with and without a core hole, corrected on a surface for the hole's periodic images. Each functional takes the same structure, which r²SCAN+rVV10 in our DFT code relaxed, mostly from a learned potential's proposal. Each element's binding energies are tied to one measured line, so the functionals' agreement on their size shows little, and it's their changes between members that test them. The runs have a frozen core, and on our test molecules r²SCAN's 2p shifts of Al, Si, P and S were on average 6 to 7% larger than all-electron PySCF's, by up to 0.6 eV, and some metals' were off by as large a share or more. A small shift whose initial- and final-state parts nearly cancel can be off by a larger one. A member with unlike atoms of an element gives the sort that its note names. Unless the quantity names an element, that atom can be of another element from one member to the next, as the one that binds comes first. Outside metals each face has its own zero, its vacuum level, so a change of binding energy between faces includes that of their potentials, and spectra wouldn't show it as it stands. Members can differ in their site and coverage, and their own records have the known errors."], "members": [{"member": "bare Si(100), with buckled dimers (p(2×2))", "note": "1s of N in Ta(NMe2)5, bonded to 2 C and Ta, and to Si of the surface; the mean of 1 at 404.71 and 1 at 405.48 in r²SCAN; its own record has a doubt; its sort is unchecked against measurements", "r²SCAN": 405.1, "HSE06": 405.19, "PBEsol": 405.07}, {"member": "Si(100)-(2×1), with one F on each dimer atom", "note": "1s of N in Ta(NMe2)5, bonded to 2 C and Ta, and to Si of the surface; its sort is unchecked against measurements", "r²SCAN": 405.11, "HSE06": 405.23, "PBEsol": 405.16}, {"member": "Si(100)-(2×1), with one H on each dimer atom", "note": "1s of N in Ta(NMe2)5 (which has no bond to the surface), bonded to 2 C and Ta; the mean of 4 at 401.94 and 1 at 402.67 in r²SCAN; its sort is unchecked against measurements", "r²SCAN": 402.09, "HSE06": 402.11, "PBEsol": 402.23}, {"member": "Si(100)-(2×1), with one OH and one H on each dimer, and every OH on the same side of the row", "note": "1s of N in Ta(NMe2)5, bonded to 2 C and Ta; the mean of 4 at 401.95 and 1 at 402.67 in r²SCAN; its sort is unchecked against measurements", "r²SCAN": 402.09, "HSE06": 402.15, "PBEsol": 402.25}], "agreement": {"margin": 0.1, "all methods": {"on_each_member's_sign": {"agree": 4, "disagree": 0}, "on_each_pair's_order": {"agree": 4, "disagree": 0, "too_close_to_tell": 2}}, "HSE06 against r²SCAN": {"on_each_member's_sign": {"agree": 4, "disagree": 0}, "on_each_pair's_order": {"agree": 4, "disagree": 0, "too_close_to_tell": 2}, "mean_difference": 0.0725, "mean_absolute_difference_as_percent_of_the_mean_size": 0.0, "mean_absolute_difference_in_changes_between_members_as_percent_of_their_mean_size": 2.7}, "PBEsol against r²SCAN": {"on_each_member's_sign": {"agree": 4, "disagree": 0}, "on_each_pair's_order": {"agree": 4, "disagree": 0, "too_close_to_tell": 2}, "mean_difference": 0.08, "mean_absolute_difference_as_percent_of_the_mean_size": 0.0, "mean_absolute_difference_in_changes_between_members_as_percent_of_their_mean_size": 5.5}}}, {"quantity": "shift from free Ta(NMe2)5's N bonded to 2 C and Ta, in eV", "methods_and_checks": ["Plane-wave PAW DFT in VASP 6.6.1, as the difference of total energies with and without a core hole, corrected on a surface for the hole's periodic images. Each functional takes the same structure, which r²SCAN+rVV10 in our DFT code relaxed, mostly from a learned potential's proposal. Each element's binding energies are tied to one measured line, so the functionals' agreement on their size shows little, and it's their changes between members that test them. The runs have a frozen core, and on our test molecules r²SCAN's 2p shifts of Al, Si, P and S were on average 6 to 7% larger than all-electron PySCF's, by up to 0.6 eV, and some metals' were off by as large a share or more. A small shift whose initial- and final-state parts nearly cancel can be off by a larger one. A member with unlike atoms of an element gives the sort that its note names. Unless the quantity names an element, that atom can be of another element from one member to the next, as the one that binds comes first. Outside metals each face has its own zero, its vacuum level, so a change of binding energy between faces includes that of their potentials, and spectra wouldn't show it as it stands. Members can differ in their site and coverage, and their own records have the known errors."], "members": [{"member": "bare Si(100), with buckled dimers (p(2×2))", "note": "1s of N in Ta(NMe2)5, bonded to 2 C and Ta, and to Si of the surface; the mean of 1 at 1.83 and 1 at 2.60 in r²SCAN; counted from free Ta(NMe2)5's N bonded to 2 C and Ta (the mean of 5 such atoms, at 402.88 eV in r²SCAN, which lie from 402.74 to 403.32); its own record has a doubt; its sort is unchecked against measurements", "HSE06": 2.25, "PBEsol": 2.01}, {"member": "Si(100)-(2×1), with one F on each dimer atom", "note": "1s of N in Ta(NMe2)5, bonded to 2 C and Ta, and to Si of the surface; counted from free Ta(NMe2)5's N bonded to 2 C and Ta (the mean of 5 such atoms, at 402.88 eV in r²SCAN, which lie from 402.74 to 403.32); its sort is unchecked against measurements", "r²SCAN": 2.22, "HSE06": 2.29, "PBEsol": 2.1}, {"member": "Si(100)-(2×1), with one H on each dimer atom", "note": "1s of N in Ta(NMe2)5 (which has no bond to the surface), bonded to 2 C and Ta; the mean of 4 at -0.83 and 1 at -0.65 in r²SCAN; counted from free Ta(NMe2)5's N bonded to 2 C and Ta (the mean of 4 such atoms, at 402.77 eV in r²SCAN, which lie from 402.74 to 402.81) and free Ta(NMe2)5's N bonded to 2 C and Ta (the one at 403.32 eV in r²SCAN, 1.45, 1.45 and 1.98 Å from its heavy neighbours); its sort is unchecked against measurements", "r²SCAN": -0.8, "HSE06": -0.83, "PBEsol": -0.83}, {"member": "Si(100)-(2×1), with one OH and one H on each dimer, and every OH on the same side of the row", "note": "1s of N in Ta(NMe2)5, bonded to 2 C and Ta; the mean of 4 at -0.93 and 1 at -0.22 in r²SCAN; counted from free Ta(NMe2)5's N bonded to 2 C and Ta (the mean of 5 such atoms, at 402.88 eV in r²SCAN, which lie from 402.74 to 403.32); its sort is unchecked against measurements", "r²SCAN": -0.79, "HSE06": -0.79, "PBEsol": -0.8}]}, {"quantity": "C 1s binding energy from the clean face's vacuum level, in eV", "methods_and_checks": ["Plane-wave PAW DFT in VASP 6.6.1, as the difference of total energies with and without a core hole, corrected on a surface for the hole's periodic images. Each functional takes the same structure, which r²SCAN+rVV10 in our DFT code relaxed, mostly from a learned potential's proposal. Each element's binding energies are tied to one measured line, so the functionals' agreement on their size shows little, and it's their changes between members that test them. The runs have a frozen core, and on our test molecules r²SCAN's 2p shifts of Al, Si, P and S were on average 6 to 7% larger than all-electron PySCF's, by up to 0.6 eV, and some metals' were off by as large a share or more. A small shift whose initial- and final-state parts nearly cancel can be off by a larger one. A member with unlike atoms of an element gives the sort that its note names. Unless the quantity names an element, that atom can be of another element from one member to the next, as the one that binds comes first. Outside metals each face has its own zero, its vacuum level, so a change of binding energy between faces includes that of their potentials, and spectra wouldn't show it as it stands. Members can differ in their site and coverage, and their own records have the known errors."], "members": [{"member": "bare Si(100), with buckled dimers (p(2×2))", "note": "1s of C in Ta(NMe2)5, bonded to 3 H and N; its own record has a doubt; its sort is unchecked against measurements", "r²SCAN": 291.84, "HSE06": 291.9, "PBEsol": 291.65}, {"member": "Si(100)-(2×1), with one F on each dimer atom", "note": "1s of C in Ta(NMe2)5, bonded to 3 H and N; its sort is unchecked against measurements", "r²SCAN": 291.0, "HSE06": 291.05, "PBEsol": 290.91}, {"member": "Si(100)-(2×1), with one H on each dimer atom", "note": "1s of C in Ta(NMe2)5 (which has no bond to the surface), bonded to 3 H and N; its sort is unchecked against measurements", "r²SCAN": 289.74, "HSE06": 289.73, "PBEsol": 289.69}, {"member": "Si(100)-(2×1), with one OH and one H on each dimer, and every OH on the same side of the row", "note": "1s of C in Ta(NMe2)5, bonded to 3 H and N; its sort is unchecked against measurements", "r²SCAN": 289.77, "HSE06": 289.77, "PBEsol": 289.73}], "agreement": {"margin": 0.1, "all methods": {"on_each_member's_sign": {"agree": 4, "disagree": 0}, "on_each_pair's_order": {"agree": 5, "disagree": 0, "too_close_to_tell": 1}}, "HSE06 against r²SCAN": {"on_each_member's_sign": {"agree": 4, "disagree": 0}, "on_each_pair's_order": {"agree": 5, "disagree": 0, "too_close_to_tell": 1}, "mean_difference": 0.025, "mean_absolute_difference_as_percent_of_the_mean_size": 0.0, "mean_absolute_difference_in_changes_between_members_as_percent_of_their_mean_size": 3.5}, "PBEsol against r²SCAN": {"on_each_member's_sign": {"agree": 4, "disagree": 0}, "on_each_pair's_order": {"agree": 5, "disagree": 0, "too_close_to_tell": 1}, "mean_difference": -0.0925, "mean_absolute_difference_as_percent_of_the_mean_size": 0.0, "mean_absolute_difference_in_changes_between_members_as_percent_of_their_mean_size": 6.5}}}, {"quantity": "shift from free Ta(NMe2)5's C bonded to 3 H and N, in eV", "methods_and_checks": ["Plane-wave PAW DFT in VASP 6.6.1, as the difference of total energies with and without a core hole, corrected on a surface for the hole's periodic images. Each functional takes the same structure, which r²SCAN+rVV10 in our DFT code relaxed, mostly from a learned potential's proposal. Each element's binding energies are tied to one measured line, so the functionals' agreement on their size shows little, and it's their changes between members that test them. The runs have a frozen core, and on our test molecules r²SCAN's 2p shifts of Al, Si, P and S were on average 6 to 7% larger than all-electron PySCF's, by up to 0.6 eV, and some metals' were off by as large a share or more. A small shift whose initial- and final-state parts nearly cancel can be off by a larger one. A member with unlike atoms of an element gives the sort that its note names. Unless the quantity names an element, that atom can be of another element from one member to the next, as the one that binds comes first. Outside metals each face has its own zero, its vacuum level, so a change of binding energy between faces includes that of their potentials, and spectra wouldn't show it as it stands. Members can differ in their site and coverage, and their own records have the known errors."], "members": [{"member": "bare Si(100), with buckled dimers (p(2×2))", "note": "1s of C in Ta(NMe2)5, bonded to 3 H and N; counted from free Ta(NMe2)5's C bonded to 3 H and N; its own record has a doubt; its sort is unchecked against measurements", "r²SCAN": 1.17, "HSE06": 1.22, "PBEsol": 1.0}, {"member": "Si(100)-(2×1), with one F on each dimer atom", "note": "1s of C in Ta(NMe2)5, bonded to 3 H and N; counted from free Ta(NMe2)5's C bonded to 3 H and N; its sort is unchecked against measurements", "r²SCAN": 0.33, "HSE06": 0.36, "PBEsol": 0.27}, {"member": "Si(100)-(2×1), with one H on each dimer atom", "note": "1s of C in Ta(NMe2)5 (which has no bond to the surface), bonded to 3 H and N; counted from free Ta(NMe2)5's C bonded to 3 H and N; its sort is unchecked against measurements", "r²SCAN": -0.93, "HSE06": -0.95, "PBEsol": -0.96}, {"member": "Si(100)-(2×1), with one OH and one H on each dimer, and every OH on the same side of the row", "note": "1s of C in Ta(NMe2)5, bonded to 3 H and N; counted from free Ta(NMe2)5's C bonded to 3 H and N; its sort is unchecked against measurements", "r²SCAN": -0.9, "HSE06": -0.92, "PBEsol": -0.92}], "agreement": {"margin": 0.1, "all methods": {"on_each_member's_sign": {"agree": 4, "disagree": 0}, "on_each_pair's_order": {"agree": 5, "disagree": 0, "too_close_to_tell": 1}}, "HSE06 against r²SCAN": {"on_each_member's_sign": {"agree": 4, "disagree": 0}, "on_each_pair's_order": {"agree": 5, "disagree": 0, "too_close_to_tell": 1}, "mean_difference": 0.01, "mean_absolute_difference_as_percent_of_the_mean_size": 3.6, "mean_absolute_difference_in_changes_between_members_as_percent_of_their_mean_size": 3.5}, "PBEsol against r²SCAN": {"on_each_member's_sign": {"agree": 4, "disagree": 0}, "on_each_pair's_order": {"agree": 5, "disagree": 0, "too_close_to_tell": 1}, "mean_difference": -0.07, "mean_absolute_difference_as_percent_of_the_mean_size": 8.4, "mean_absolute_difference_in_changes_between_members_as_percent_of_their_mean_size": 6.4}}}, {"quantity": "shift from the substrate's own line, of a surface atom that the species has changed, in eV", "methods_and_checks": ["Plane-wave PAW DFT in VASP 6.6.1, as the difference of total energies with and without a core hole, corrected on a surface for the hole's periodic images. Each functional takes the same structure, which r²SCAN+rVV10 in our DFT code relaxed, mostly from a learned potential's proposal. Each element's binding energies are tied to one measured line, so the functionals' agreement on their size shows little, and it's their changes between members that test them. The runs have a frozen core, and on our test molecules r²SCAN's 2p shifts of Al, Si, P and S were on average 6 to 7% larger than all-electron PySCF's, by up to 0.6 eV, and some metals' were off by as large a share or more. A small shift whose initial- and final-state parts nearly cancel can be off by a larger one. A member with unlike atoms of an element gives the sort that its note names. Unless the quantity names an element, that atom can be of another element from one member to the next, as the one that binds comes first. Outside metals each face has its own zero, its vacuum level, so a change of binding energy between faces includes that of their potentials, and spectra wouldn't show it as it stands. Members can differ in their site and coverage, and their own records have the known errors."], "members": [{"member": "bare Si(100), with buckled dimers (p(2×2))", "note": "2p3/2 of surface Si bonded to 3 Si, and to N of the species; its own record has a doubt; its sort is unchecked against measurements", "r²SCAN": 0.71, "HSE06": 0.76, "PBEsol": 0.62}, {"member": "Si(100)-(2×1), with one F on each dimer atom", "note": "2p3/2 of surface Si bonded to F and 3 Si, and to N of the species; its sort is unchecked against measurements", "r²SCAN": 1.28, "HSE06": 1.33, "PBEsol": 1.14}], "agreement": {"margin": 0.1, "all methods": {"on_each_member's_sign": {"agree": 2, "disagree": 0}, "on_each_pair's_order": {"agree": 1, "disagree": 0}}, "HSE06 against r²SCAN": {"on_each_member's_sign": {"agree": 2, "disagree": 0}, "on_each_pair's_order": {"agree": 1, "disagree": 0}, "mean_difference": 0.05, "mean_absolute_difference_as_percent_of_the_mean_size": 5.0, "mean_absolute_difference_in_changes_between_members_as_percent_of_their_mean_size": 0.0}, "PBEsol against r²SCAN": {"on_each_member's_sign": {"agree": 2, "disagree": 0}, "on_each_pair's_order": {"agree": 1, "disagree": 0}, "mean_difference": -0.115, "mean_absolute_difference_as_percent_of_the_mean_size": 11.6, "mean_absolute_difference_in_changes_between_members_as_percent_of_their_mean_size": 8.8}}}]}